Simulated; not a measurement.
{"formula": "Hf2Ni2Sb", "space_group": "P4/mbm", "property": "Mössbauer parameters", "of": {"nucleus": "121Sb"}, "method": {"name": "r²SCAN", "program": "dft", "known_error": "In our tests its isomer shifts missed 16 measured ones by 0.5 mm/s on average, and its quadrupole couplings missed 83 measured ones of various elements, three of them Sb's, by 10% in the median."}, "notes": ["The parameters are for atoms at rest. Velocities are for the γ ray of 37.13 keV. The coupling is eQVzz, for the ground level's tabulated quadrupole moment Q of −543 mb (Stone, IAEA, INDC(NDS)-0833, 2021).", "The isomer shift is against InSb, from the density at the nucleus by a straight line that is fitted to the measured shifts of 16 sites. In our tests that line put InSb itself at +0.47 mm/s, and not at zero. How well it ranks similar crystals hasn't been tested.", "Spin–orbit coupling is left out, which can move the gradients at and beside Hf and Sb. In our tests it moved some heavy elements' by next to nothing, and Bi's in Bi₂Se₃ by over half."], "structure": {"cell": {"a": 6.754, "c": 3.671}, "sites": [["Hf", "4g", 0.1655, 0.6655, 0], ["Ni", "4h", 0.3736, 0.8736, 0.5], ["Sb", "2b", 0, 0, 0.5]], "relaxed_in": "r²SCAN", "starting_structure": "a calculated one from the Open Quantum Materials Database"}, "values": {"sites": {"Sb": {"isomer_shift_mm_per_s": 2.76, "quadrupole_coupling_mm_per_s": 3.98, "Vzz_1e21_V_per_m2": -9.09, "asymmetry": 0, "Vzz_axis": "along c"}}}, "ground_state": {"method": "r²SCAN", "program": "dft", "energy_above_hull_meV_per_atom": 21, "magnetic_order": "none"}, "notes_on_the_results": {"notes": ["By Löwdin's projections, Sb's valence shell holds 1.47 s and 3.74 p electrons, of which the p orbital along the axis of Vzz holds 1.28 electrons, and the two across it 1.23 each on average. These counts move charge from anions to cations, so they compare only between sites with like neighbours, and to about 0.03 electron. In our tests an imbalance of under 0.2 electron followed the gradient poorly. In a few test crystals an s electron was worth about −19 mm/s of shift, and a p electron +1."]}, "run_times": {"this_property": ["r²SCAN single point with electric field gradients (10 atoms, 2,352 k-points): 15 s on 16 vCPUs (AMD EPYC).", "r²SCAN single point with electric field gradients (10 atoms, 1,078 k-points): 28 s on 4 vCPUs (AMD EPYC).", "r²SCAN single point (10 atoms, 512 k-points): 26 s on 4 vCPUs (AMD EPYC).", "Together these used 7.6 vCPU-minutes."]}}